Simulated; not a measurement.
{"formula": "OsP4", "space_group": "P-1", "property": "electric field gradients and quadrupole couplings", "method": {"name": "r²SCAN", "program": "dft", "known_error": "These runs use's own PAW data, which differ from the ground state's."}, "notes": ["The gradients are for atoms at rest. Vzz is the tensor's principal value of largest size. A coupling is the size of eQVzz/h, for the isotope's tabulated quadrupole moment Q (Stone, IAEA, INDC(NDS)-0833, 2021). A site's number counts its element's sites in the structure's order.", "Spin–orbit coupling is left out, which can move the gradients at and beside Os. In our tests it moved some heavy elements' by next to nothing, and Bi's in Bi₂Se₃ by over half.", "The remaining notes are on the crystal's structure and ground state.", "The gap in r²SCAN is typically 20 to 30% too narrow, by our tests."], "values": {"sites": {"Os1": {"Vzz_1e21_V_per_m2": 15.4, "asymmetry": 0.29, "Vzz_axis": "towards a neighbouring P", "isotope": "189Os", "quadrupole_coupling_size_MHz": 321, "highest_NQR_line_MHz": 163}, "Os2": {"Vzz_1e21_V_per_m2": -12.3, "asymmetry": 0.63, "Vzz_axis": "at 12° to its shortest bond (to P)", "isotope": "189Os", "quadrupole_coupling_size_MHz": 256, "highest_NQR_line_MHz": 136}, "P1": {"Vzz_1e21_V_per_m2": -9.04, "asymmetry": 0.62}, "P2": {"Vzz_1e21_V_per_m2": -7.7, "asymmetry": 0.76}, "P3": {"Vzz_1e21_V_per_m2": -7.33, "asymmetry": 0.48}, "P4": {"Vzz_1e21_V_per_m2": -6.84, "asymmetry": 0.48}, "P5": {"Vzz_1e21_V_per_m2": -5.57, "asymmetry": 0.46}, "P6": {"Vzz_1e21_V_per_m2": -6.16, "asymmetry": 0.51}}}, "structure": {"cell": {"a": 4.735, "b": 7.177, "c": 7.567, "alpha": 111.22, "beta": 90.36, "gamma": 100.45}, "sites": [["Os", "1a", 0, 0, 0], ["Os", "2i", 0.0594, 0.6281, 0.3284], ["P", "2i", 0.1788, 0.1615, 0.7849], ["P", "2i", 0.2057, 0.7037, 0.8767], ["P", "2i", 0.2724, 0.4271, 0.4509], ["P", "2i", 0.3412, 0.9138, 0.5611], ["P", "2i", 0.3915, 0.1701, 0.2311], ["P", "2i", 0.4008, 0.6334, 0.1007]], "relaxed_in": "r²SCAN", "starting_structure": "a calculated one from the Materials Project"}, "ground_state": {"method": "r²SCAN", "program": "dft", "energy_above_hull_meV_per_atom": 0, "magnetic_order": "none"}, "notes_on_the_results": {"notes": ["By Löwdin's projections in the DFT code, Os1's d orbitals hold 7.26 electrons, and dxy + dx²−y² − (dxz + dyz)/2 − dz² is +0.07, with z along the axis of Vzz; Os2's d orbitals hold 7.26 electrons, and dxy + dx²−y² − (dxz + dyz)/2 − dz² is −0.04, with z along the axis of Vzz. These counts move charge from anions to cations, so they compare only between sites with like neighbours, and to about 0.03 electron. A positive imbalance makes Vzz more positive, but uneven p orbitals, which aren't counted, often outweigh it.", "We haven't compared a gradient at Os1 and Os2 with measurement, so the known error doesn't cover it."]}, "run_times": {"this_property": ["r²SCAN single point with electric field gradients (15 atoms, 180 k-points): 32 s on 4 vCPUs (Intel Xeon).", "r²SCAN single point (15 atoms, 180 k-points): 11 s on 16 vCPUs (AMD EPYC).", "Together these used 5.1 vCPU-minutes."]}}